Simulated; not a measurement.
{"formula": "Ag3Mg2SbO6", "space_group": "P3_112", "property": "piezoelectric response", "method": {"name": "r²SCAN, from the Berry phases and stresses of strained cells, the Born charges and the vibrations at Γ, at 0 K", "program": "dft", "known_error": "In our tests of r²SCAN on three crystals like wurtzite, d₃₃ was 2 to 20% from the measured one, and a soft crystal's coefficients, or those whose electrons' and atoms' parts largely cancel, can be much further off."}, "notes": ["The coefficients are the independent ones of one domain, in Voigt's notation, with x along a and y in the plane of a and b. e is for a held strain, and d for a free crystal. Both change sign in the inverted crystal.", "The values leave out spin–orbit coupling.", "The remaining notes are on the crystal's structure and ground state.", "r²SCAN puts Cu's and Ag's filled d levels too high, so such a compound's gap is typically 0.8 to 1.5 eV too narrow, and can close."], "caution": "Some of these results are doubtful; see the notes after them.", "structure": {"cell": {"a": 5.356, "c": 18.71}, "sites": [["Ag", "3a", 0.107, 0.893, "1/3"], ["Ag", "3a", 0.4441, 0.5559, "1/3"], ["Ag", "3a", 0.7813, 0.2187, "1/3"], ["Mg", "3b", 0.4451, 0.5549, "5/6"], ["Mg", "3b", 0.7784, 0.2216, "5/6"], ["Sb", "3b", 0.1118, 0.8882, "5/6"], ["O", "6c", 0.0957, 0.2079, 0.5549], ["O", "6c", 0.1118, 0.5424, 0.1117], ["O", "6c", 0.4314, 0.2074, 0.8883]], "relaxed_in": "r²SCAN", "starting_structure": "a guess, made by putting other elements into another crystal's structure, and relaxing or resizing it with learned potentials"}, "values": {"largest_longitudinal_e_C_per_m2": 0.0, "largest_longitudinal_d_pC_per_N": 0.0, "largest_shear_d_pC_per_N": 0.0, "size_of_hydrostatic_d_pC_per_N": 0.0, "largest_longitudinal_g_mV_m_per_N": 0.0, "largest_thickness_coupling_k2_percent": 0.0, "largest_shear_thickness_coupling_k2_percent": 0.0, "largest_clamped_film_e31f_C_per_m2": 0.0, "largest_harvesting_figure_GPa": 0.0, "e_C_per_m2": {"e14": 0.0, "e22": 0.0}, "d_pC_per_N": {"d14": 0.0, "d22": 0.0}, "elastic_constants_GPa": {"C11": 195, "C12": 59.8, "C13": 62.3, "C33": 397, "C44": 11.7, "C15": 0.2}}, "ground_state": {"method": "r²SCAN", "program": "dft", "energy_above_hull_meV_per_atom": 0, "magnetic_order": "none"}, "notes_on_the_results": {"notes": ["The longitudinal e is largest in size along the lattice's [1 −1 0], at 0.00 C/m². Of that, 0.00 comes from the electrons with the atoms held, and 0.00 from the atoms' shifts.", "A plate's most nearly longitudinal thickness vibration has a coupling k² of under 0.1%, however the plate is cut. A shear thickness vibration's k² is under 0.1% in any cut.", "In a film that its substrate holds in the plane, the transverse coefficient e₃₁,f, which is the charge on its faces for a stretch in the plane, is up to 0.00 C/m² in size, with the film's normal along the lattice's [1 −1 0]. The harvesting figure e₃₁,f²/ε is under 0.1 GPa.", "In size, the largest longitudinal d is 0.0 pC/N, along the lattice's [1 −1 0]. The largest voltage coefficient g of a plate with electrodes on its faces, which is d over the free crystal's permittivity, both along its normal, is 0.0 mV m/N, along the lattice's [1 −1 0]. The largest shear coefficient of any cut is 0.0 pC/N in size, with the field along (x, y, z) = (0.96, 0.00, 0.29), and the shear in a plane that contains the field. The crystal isn't polar, so an equal pressure on all sides gives no polarisation.", "No total e here reaches 0.1 C/m², and two programs' values can differ by 0.02 C/m², so e and the figures that follow from it are rough."]}, "run_times": {"this_property": ["r²SCAN DFPT Γ-point phonons, permittivity and Born charges with their ground state (36 atoms, 75 k-points, further k-points of its own for the field's response): 11 min on 16 vCPUs (Intel Xeon).", "r²SCAN single point with Berry-phase polarisation, 5 runs (36 atoms, 72 k-points): 19 to 77 s each on 16 vCPUs, summing to 3.0 min.", "Together these used 3.6 vCPU-hours."]}}